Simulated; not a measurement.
{"title": "Diffusion of Pt through Hf, by vacancies", "series": ["Guests in Hf, on the host's site", "Pt in elemental metals, on the host's site"], "method": "Plane-wave PAW DFT in our DFT code, in a neutral periodic cell of the ideal crystal, of fixed size, at 0 K, with no zero-point energy or spin–orbit coupling. The learned potential PET-MAD-S 1.6 proposed starting structures, and gives none of the values. r²SCAN relaxed them with quicker settings: a 2×2×2 k-mesh, a smearing of 0.2 eV, coarser grids, larger cores for a host's late metals, and plane waves that fade out around 390 eV. r²SCAN's energies are single points at those structures, on a 5×5×5 mesh (interpolated from a coarser one) with that cutoff at 570 eV and a search for lower electronic and magnetic states, and are extrapolated from a smearing of 0.1 eV to none. PBEsol, RPBE and optB86b-vdW gave single points on the coarse mesh, with spin only where r²SCAN has moments and with those structures stretched to each one's own lattice, and take r²SCAN's correction for the mesh.", "search": "The potential found 7 forms and tried 38 paths between them. r²SCAN then made 8 relaxations, screened the saddles that could matter by single points, and made 4 climbing-image elastic bands, from bent starts. No saddle's vibrations were calculated. The search allows one vacancy, within 5.7 Å of the guest, and at most one host atom on a wrong site, so it leaves out clusters of vacancies. This is diffusion through the perfect lattice, while in a real film grain boundaries are often much faster.", "definitions": "The migration barrier is the highest saddle of the lowest path found on which the guest can travel without end, over the defect's lowest form. The pair has to travel as a whole, so the vacancy must also get round the guest, or leave it and come back. A binding energy is positive where the two attract. The activation energies are the highest saddle over the lone guest on its site, with and without the cost of making the vacancy, and hold at low temperature while few guests are paired. But where a vacancy costs less than the binding energy, most guests on these sites are paired in equilibrium, so the one with equilibrium vacancies counts from the pair, and equals the migration barrier. Clusters aren't allowed for. A guest that prefers another sort of site has to pay that difference too. A removed host atom joins the host. A relaxation volume is by how much the defect would swell the crystal at a fixed shape (which the bulk modulus also assumes), and directions are on the conventional cell's three axes.", "known_errors": "Against measurements, the main method's activation energies were 7% off on average (0.23 eV, and at worst 32% too low, for Pt in Pt) for self-diffusion in 9 metals, and 6% off on average (0.22 eV, and at worst 17% too high, for Al in Zr) for 14 solutes in Ni, W, Ti and Zr. Differences between guests in one host were off by 0.28 eV, which is 74% of their mean size, and 10 of the 11 over 0.3 eV had the right sign. That misses our mark for the differences. The barrier wasn't checked apart from the other terms. In tests, a final mesh 1.6 times as dense moved 9 barriers by 0.01 eV on average (0.4% of their size, and 0.03 eV at most), and 21 vacancies' formation energies by 0.03 eV on average (1.4% of their size, and 0.13 eV at most). Cells of twice the size moved 14 barriers by 0.09 eV on average (3.0% of their size, and 0.39 eV at most), and 12 vacancies' formation energies by 0.07 eV on average (2.3% of their size, and 0.29 eV at most). VASP in our DFT code's place moved 7 barriers by 0.01 eV on average (0.3% of their size, and 0.02 eV at most), and 4 vacancies' formation energies by 0.01 eV on average (0.3% of their size, and 0.02 eV at most). The search can miss a lower path or form. Of 53 routes that a test searched again, twice as hard and with other potentials, 4 ended with a saddle or a resting form over 0.1 eV lower, and 2 with one that much higher, by up to 23% of the barrier. Binding energies are less sure in proportion. The denser mesh moved 7 of them by 0.03 eV on average (9% of their size, and 0.06 eV at most), and the larger cells moved 10 by 0.04 eV (10%, and 0.14 eV at most).", "host": {"name": "Hf", "structure": "hexagonal close-packed", "space_group": "P6_3/mmc (194)", "r²SCAN lattice constants, Å": [3.199, 3.199, 5.047], "r²SCAN bulk modulus, GPa": 110, "supercell": "96 sites, at least 12.79 Å from their images"}, "values": {"migration barrier, eV": {"r²SCAN": 0.88, "PBEsol": 0.87, "RPBE": 0.74, "optB86b-vdW": 0.81}, "vacancy's formation energy, eV": {"r²SCAN": 2.52, "PBEsol": 2.35, "RPBE": 2.25, "optB86b-vdW": 2.32}, "activation energy with equilibrium vacancies, eV": {"r²SCAN": 3.24, "PBEsol": 3.13, "RPBE": 2.84, "optB86b-vdW": 3.04}, "binding energy of the lowest pair, eV": {"r²SCAN": 0.16, "PBEsol": 0.09, "RPBE": 0.15, "optB86b-vdW": 0.09}, "activation energy at a fixed concentration of vacancies, eV": {"r²SCAN": 0.72, "PBEsol": 0.77, "RPBE": 0.6, "optB86b-vdW": 0.72}, "r²SCAN binding energy of a pair 5.5 Å apart, partly with the quicker settings, eV": -0.05, "the path's highest hop that moves the guest": {"in which": "the guest moves 3.23 Å", "its top over the lowest pair, eV": {"r²SCAN": 0.88, "PBEsol": 0.87, "RPBE": 0.74, "optB86b-vdW": 0.81}}, "directions": "That barrier is for travel within the (0 0 1) plane or any equivalent. A vacancy that goes further than 5.7 Å from the guest wasn't tried, and might open more directions at that barrier.", "migration barrier in all three dimensions (an upper bound), eV": {"r²SCAN": 0.97, "PBEsol": 0.92, "RPBE": 0.81, "optB86b-vdW": 0.85}, "agreement": "r²SCAN, PBEsol, RPBE and optB86b-vdW put the migration barrier from 0.74 to 0.88 eV, a spread of 16% of r²SCAN's value."}, "rates": {"about": "Each is log₁₀ of a rate in s⁻¹, as ν exp(−E/kT) with that functional's energy. ν is 1.4 THz, the frequency in a sine-shaped well of the limiting hop's r²SCAN height, length and mass. That leaves out the entropy and the number of equivalent hops, which can add two or more decades, and an error of 0.1 eV is 0.75 decades at 400 °C.", "one pair's passages over the highest saddle": {"100 °C": {"r²SCAN": 0.2, "PBEsol": 0.4, "RPBE": 2.1, "optB86b-vdW": 1.2}, "400 °C": {"r²SCAN": 5.5, "PBEsol": 5.7, "RPBE": 6.6, "optB86b-vdW": 6.1}, "800 °C": {"r²SCAN": 8.0, "PBEsol": 8.1, "RPBE": 8.6, "optB86b-vdW": 8.3}}, "one guest atom's, with equilibrium vacancies": {"100 °C": {"r²SCAN": -31.6, "PBEsol": -30.1, "RPBE": -26.2, "optB86b-vdW": -28.9}, "400 °C": {"r²SCAN": -12.1, "PBEsol": -11.3, "RPBE": -9.1, "optB86b-vdW": -10.6}, "800 °C": {"r²SCAN": -3.1, "PBEsol": -2.6, "RPBE": -1.2, "optB86b-vdW": -2.1}}}, "the lowest form, in r²SCAN": {"form": "The guest is on a site of Hf, 0.6 Å from its centre. Empty site: Hf (4.0 Å from the guest).", "guest's nearest atoms' distances, Å": {"Hf": [2.74, 2.74, 2.92, 2.92, 3.03, 3.04, 3.21, 3.22, 3.31, 3.43]}, "guest's moment, μB": 0.0, "relaxation volume, Å³": -16.0, "atoms around the guest (x y z from it, Å)": "Hf 1.14 2.49 -0.05; Hf 2.73 -0.26 -0.05; Hf -0.55 1.51 2.44; Hf 1.03 -1.23 2.44; Hf -0.52 1.53 -2.56; Hf 1.07 -1.22 -2.57; Hf 1.01 -3.05 -0.07; Hf -2.14 2.41 -0.07; Hf -2.02 -1.17 2.35; Hf -2.03 -1.18 -2.50"}, "the highest saddle, in r²SCAN": {"on a hop in which": "the guest moves 3.23 Å", "guest's nearest atoms' distances, Å": {"Hf": [2.59, 2.71, 2.96, 2.99, 3.08, 3.09]}, "guest's moment, μB": 0.0, "relaxation volume, Å³": -13.9, "atoms around the guest (x y z from it, Å)": "Hf 0.00 2.58 -0.28; Hf 0.00 -1.32 2.37; Hf 0.00 -1.23 -2.69; Hf 0.00 -2.99 -0.21; Hf -1.60 1.45 2.20; Hf 1.59 1.46 2.21; Hf -1.62 1.53 -2.73; Hf 1.61 1.53 -2.74"}, "path": {"about": "Energies here are r²SCAN's with the quicker settings, over form A, which is the lowest with the final ones. These hops can be repeated without end, and each round advances the guest by 2.77 Å along [2 1 0] on average.", "forms": {"A": {"energy, eV": 0.0, "form": "The guest is on a site of Hf, 0.6 Å from its centre. Empty site: Hf (4.0 Å from the guest)."}, "B": {"energy, eV": 0.0, "form": "The guest is on a site of Hf, 0.07 Å from its centre. Empty site: Hf (3.1 Å from the guest)."}, "C": {"energy, eV": 0.08, "form": "The guest is on a site of Hf, 0.07 Å from its centre. Empty site: Hf (3.2 Å from the guest)."}}, "hops": [{"from": "B", "to": "C", "in which": "an atom of Hf moves 2.8 Å", "top, eV": 0.41}, {"from": "C", "to": "C", "in which": "the guest moves 3.23 Å", "top, eV": 0.88}, {"from": "C", "to": "C", "in which": "an atom of Hf moves 2.76 Å", "top, eV": 0.52}, {"from": "C", "to": "B", "in which": "an atom of Hf moves 2.8 Å", "top, eV": 0.41}]}, "run_times": ["r²SCAN relaxation of the perfect supercell, in our DFT code (96 atoms): 105 s on 16 vCPUs (AMD EPYC).", "r²SCAN single points at the full cutoff, on the fine mesh with a search for lower electronic states, and on the coarse mesh, in our DFT code, 7 runs (95 to 96 atoms): 66 to 86 s each on one H100.", "single points in PBEsol, RPBE, optB86b-vdW, in our DFT code, 4 runs (95 to 96 atoms): 16 to 49 s each on one H100.", "relaxations of a reference crystal or molecule in each functional, in our DFT code, 4 runs (1 to 2 atoms): 13 to 38 s each on 8 vCPUs (AMD EPYC).", "a search for forms and paths with the learned potential PET-MAD-S 1.6, which only proposes structures (95 atoms): 588 s on 8 vCPUs (AMD EPYC).", "a stretch of the search for the lowest path, which is many r²SCAN relaxations and elastic bands, in our DFT code (95 atoms): 152 s on one H100.", "a search for single sites' forms with the learned potential PET-MAD-S 1.6, which only proposes structures, 2 runs (95 to 96 atoms): 77 to 109 s each on 4 vCPUs (AMD EPYC).", "r²SCAN relaxations of one site, in our DFT code, 2 runs (95 to 96 atoms): 316 to 364 s each on 8 vCPUs (AMD EPYC, AMD EPYC 9755)."]}